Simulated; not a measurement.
{"formula": "CoNi", "space_group": "R-3m", "property": "orbital make-up of the electronic states", "method": {"name": "r²SCAN, with Löwdin's projections of the states", "program": "our DFT code", "known_error": "In our tests on 61 crystals, our DFT code and VASP agreed within 0.05 eV on a centre and 1 point on a share nine times in ten, but another choice of orbitals often changes a share by 10 to 60% of itself, and typically moves a centre by 0.1 eV, or by 0.3 for an early metal's d and 0.7 for a metal's p."}, "notes": ["Our DFT code projects the states on free atoms' orbitals, made orthogonal by Löwdin's method, and our own script averages over energy, so counts and shares are approximate.", "A shell's centre is the mean energy of the middle 80% of its filled states, over all its element's atoms, and its marks are the means around their 10% and 90% points. Its count includes its share of the bonds, so a formally empty shell has one too.", "Energies are from the Fermi level, and states are counted down to −12 eV. A shell may have gaps between its marks, so its centre is a mean and needn't be a level. Weight in a distant band can pull a mark far out, and the centre too.", "Densities of states are of both spins, and are converged to about 5%, except beside narrow peaks and in dips. Those at the Fermi level are averaged over about 0.1 eV, so beside a steep edge they take in its tail.", "The rest of the states lies in shells that aren't named, such as most elements' outer s, or in no orbital, as between the atoms. Most metals' empty p shells aren't projected on, so their neighbours' counts and shares take in part of that weight.", "The remaining notes are on the crystal's structure and ground state.", "r²SCAN puts the magnetic metals Cr, Fe and Co too low in energy beside many of their compounds, so one that has been made can seem unstable, most of all where that element is among its competing phases.", "r²SCAN can give a metal moments that are too large, or that the real one lacks, and can choose the wrong order."], "structure": {"cell": {"a": 2.452, "c": 12.21}, "sites": [["Co", "3a", 0, 0, 0], ["Ni", "3b", 0, 0, 0.5]], "relaxed_in": "r²SCAN", "starting_structure": "a calculated one from the Materials Project"}, "values": {"filled_shells": {"Co 3d": {"electrons_per_atom": 7.7, "centre_eV": -2.88, "lower_mark_eV": -5.0, "upper_mark_eV": -0.9}, "Ni 3d": {"electrons_per_atom": 8.8, "centre_eV": -2.41, "lower_mark_eV": -4.4, "upper_mark_eV": -0.9}}, "states_at_the_fermi_level_per_eV_per_atom": 1.0, "mean_states_per_eV_per_atom_in_ranges_from_the_fermi_level": {"−1.5 to 0 eV": 1.43, "−0.3 to 0 eV": 1.09, "0 to 0.3 eV": 0.98, "0 to 1.5 eV": 0.95}, "shares_at_the_fermi_level_percent": {"Co 3d": 49, "Ni 3d": 41, "the rest": 10}, "states_at_the_fermi_level_per_eV_per_atom_of_its_element": {"Co 3d": 0.98, "Ni 3d": 0.83}}, "ground_state": {"method": "r²SCAN", "program": "our DFT code", "energy_above_hull_meV_per_atom": 40, "magnetic_order": "ferromagnetic"}, "notes_on_the_results": {"notes": ["Within 1.5 eV of the Fermi level the density of states, per eV and atom and averaged over about 0.1 eV, is highest (2.96) at −1.40 eV. Within 1.5 eV of the Fermi level it is lowest (0.41) at the upper end of that range.", "The remaining notes are on the crystal's structure and ground state.", "The crystal lies 40 meV per atom above another structure of this formula, one from our own calculations in space group Pmma."]}, "run_times": {"this_property": ["Our DFT code, r²SCAN single point with density of states (2 atoms, 17×17×17 k-mesh, 31×31×31 k-mesh for the density of states, spin-polarised): 16 s on 16 vCPUs (AMD EPYC)."]}}